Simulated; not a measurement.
{"material": "amorphous Si₀.₇Zr₀.₃O₁.₄₅N₀.₃₆ on monolayer WSe₂", "family": "amorphous insulators on monolayer channels", "design": {"channel": "WSe2", "host": "Si", "guest": "Zr", "share": 0.3, "nitrogen": 0.2}, "what": "one cell of amorphous Si₀.₇Zr₀.₃O₁.₄₅N₀.₃₆", "formula": "Zr12N14O59Si28", "method": "Quenched from the melt with the learned potential PET-MAD, which also gave the vibrations, and relaxed with its cell in r²SCAN (our DFT code). The gap with vibrations is from one snapshot, so its difference from the gap at rest is noisy. A gap is at Γ. It passes over one filled level for every 20 anions, and up to as many empty ones that are spread over fewer than ten atoms. The optical permittivity is from r²SCAN in VASP.", "check_against_measurements": {"summary": "This method failed its check, against 20 barriers for holes by photoemission on MoS₂ and WS₂ of one or more layers. A change of insulator was 1.31 eV off (root mean square), where 0.5 was allowed and predicting no change gives 1.28. The values were 1.0 eV off, and the worst, one each of TiO₂ and ZnO, 2.5 eV. Three changes of channel on silica were 0.95 eV off, against 0.57. Six conduction edges by internal photoemission were from 0.4 eV too low to 1.4 eV too high. These figures are from before hydrogen was tethered to the anions in the melt. The channel's gap, which the barrier for electrons subtracts, is unchecked, as are the density, the permittivity and the bonds.", "properties": {}}, "caveats": ["By our own rule, a cell is partly crystallised if its cations' strongest Bragg peak is over half a perfect crystal's. Glassy ones have 0.15 to 0.4 of it, and some lie between.", "The hybrid's gaps of these glasses can miss those of real films by about 2 eV either way. Silica's is 9.9 eV against a measured 8.9 (Afanas'ev and Stesmans, 2000)."], "quench_ps": 13.8, "partly_crystallised": false, "density_g_cm3": 3.085, "optical_permittivity_zz": 3.036, "gap_ev": {"r2scan": 4.347, "hse06": 5.275, "dielectric_dependent_pbe0": 6.756, "dielectric_dependent_pbe0_with_vibrations": 6.591}, "cations": {"Si": {"anions_around": 3.964, "median_bond_angstrom": 1.637}, "Zr": {"anions_around": 5.5, "median_bond_angstrom": 2.096}}, "largest_force_left_ev_angstrom": 0.047, "structure_from_learned_potential": {"lattice_angstrom": [[11.757, 0.0, 0.0], [0.0, 11.757, 0.0], [0.0, 0.0, 11.757]], "sites_fractional": [["O", 0.1957, 0.1288, 0.9794], ["O", 0.9085, 0.8313, 0.2759], ["O", 0.6399, 0.6244, 0.1742], ["Si", 0.9964, 0.2518, 0.3204], ["O", 0.1649, 0.5283, 0.1108], ["Zr", 0.2551, 0.3614, 0.8016], ["Si", 0.2181, 0.4431, 0.0162], ["O", 0.9105, 0.1797, 0.4004], ["Zr", 0.9647, 0.8352, 0.0156], ["O", 0.0896, 0.3004, 0.4116], ["O", 0.0599, 0.6269, 0.6492], ["O", 0.5688, 0.1092, 0.7677], ["N", 0.8699, 0.4549, 0.0782], ["N", 0.6709, 0.3628, 0.965], ["O", 0.9394, 0.4574, 0.5891], ["Zr", 0.6758, 0.63, 0.3665], ["Si", 0.4279, 0.4722, 0.3773], ["Zr", 0.571, 0.693, 0.8515], ["O", 0.3752, 0.0637, 0.8692], ["Zr", 0.6257, 0.1533, 0.6179], ["O", 0.7677, 0.9587, 0.137], ["Si", 0.0241, 0.1422, 0.6887], ["Si", 0.397, 0.3229, 0.1729], ["Si", 0.7817, 0.1478, 0.4329], ["O", 0.9464, 0.8443, 0.8513], ["N", 0.1017, 0.1158, 0.5701], ["O", 0.0564, 0.8492, 0.6449], ["O", 0.1763, 0.4175, 0.6537], ["Si", 0.991, 0.1139, 0.1212], ["O", 0.988, 0.1809, 0.9993], ["N", 0.591, 0.3308, 0.6358], ["O", 0.0659, 0.1834, 0.2192], ["Si", 0.7918, 0.8389, 0.203], ["O", 0.6782, 0.4959, 0.4777], ["N", 0.1049, 0.2205, 0.7833], ["O", 0.097, 0.7231, 0.0139], ["Zr", 0.5788, 0.951, 0.3532], ["O", 0.0133, 0.98, 0.0905], ["Si", 0.7972, 0.4488, 0.9597], ["N", 0.59, 0.7609, 0.0113], ["O", 0.5476, 0.4909, 0.8096], ["Si", 0.2902, 0.4125, 0.5682], ["N", 0.3951, 0.9926, 0.3318], ["O", 0.3089, 0.3535, 0.0715], ["O", 0.2296, 0.7328, 0.7239], ["Zr", 0.039, 0.7722, 0.3673], ["Si", 0.1603, 0.0081, 0.488], ["Si", 0.944, 0.5938, 0.5804], ["Si", 0.1755, 0.6661, 0.1169], ["N", 0.2931, 0.2762, 0.5223], ["O", 0.6821, 0.8125, 0.2855], ["O", 0.6533, 0.7511, 0.72], ["Zr", 0.2593, 0.7445, 0.8878], ["O", 0.324, 0.5007, 0.4672], ["Si", 0.6263, 0.3738, 0.5006], ["Si", 0.1391, 0.7377, 0.6229], ["O", 0.5018, 0.8404, 0.4656], ["N", 0.3953, 0.1912, 0.2324], ["O", 0.0781, 0.9313, 0.4115], ["O", 0.7056, 0.2663, 0.4604], ["O", 0.3017, 0.6951, 0.0647], ["O", 0.5271, 0.0968, 0.4923], ["O", 0.2287, 0.9064, 0.9235], ["O", 0.2138, 0.113, 0.4013], ["Si", 0.607, 0.263, 0.0493], ["Si", 0.7551, 0.7491, 0.6269], ["O", 0.8732, 0.4225, 0.8469], ["O", 0.5497, 0.0065, 0.188], ["O", 0.5043, 0.3631, 0.4261], ["O", 0.8375, 0.6412, 0.6538], ["O", 0.8145, 0.5537, 0.2944], ["Zr", 0.9844, 0.3784, 0.7295], ["O", 0.5281, 0.1751, 0.9795], ["Si", 0.5883, 0.4807, 0.9473], ["O", 0.1369, 0.7156, 0.2377], ["Zr", 0.3504, 0.8343, 0.4114], ["O", 0.4048, 0.7683, 0.2583], ["O", 0.6849, 0.1854, 0.1258], ["Zr", 0.4754, 0.6877, 0.1286], ["O", 0.1847, 0.7385, 0.4909], ["O", 0.3433, 0.0059, 0.0895], ["O", 0.9558, 0.6563, 0.4582], ["O", 0.4873, 0.5444, 0.0123], ["Si", 0.1673, 0.2172, 0.4867], ["O", 0.8729, 0.1358, 0.1834], ["N", 0.4214, 0.287, 0.8087], ["Si", 0.7024, 0.6768, 0.0572], ["N", 0.1328, 0.3571, 0.9387], ["Si", 0.8669, 0.4614, 0.2125], ["O", 0.3676, 0.4225, 0.2651], ["O", 0.5261, 0.3426, 0.1284], ["O", 0.5068, 0.58, 0.3509], ["O", 0.8334, 0.8624, 0.6525], ["O", 0.9246, 0.2376, 0.6657], ["Si", 0.4734, 0.1584, 0.8547], ["Si", 0.7459, 0.0838, 0.1942], ["Si", 0.9486, 0.8931, 0.7206], ["Si", 0.1009, 0.217, 0.9293], ["O", 0.7142, 0.7352, 0.497], ["Si", 0.496, 0.384, 0.7292], ["O", 0.2714, 0.5094, 0.9027], ["N", 0.7077, 0.5743, 0.9475], ["O", 0.3834, 0.4462, 0.6698], ["O", 0.767, 0.0861, 0.5564], ["O", 0.4171, 0.7468, 0.8501], ["O", 0.9655, 0.0285, 0.7374], ["Zr", 0.3907, 0.161, 0.4078], ["Si", 0.2849, 0.0248, 0.9658], ["O", 0.272, 0.9442, 0.5299], ["N", 0.7145, 0.0706, 0.3338], ["Si", 0.4179, 0.049, 0.1968], ["N", 0.8229, 0.7512, 0.087], ["O", 0.9332, 0.3667, 0.281]]}, "structure_after_r2scan": {"lattice_angstrom": [[12.358, 0.292, 0.368], [0.292, 11.265, -0.367], [0.368, -0.367, 11.711]], "sites_fractional": [["O", 0.2139, 0.0853, 0.0004], ["O", 0.9258, 0.8006, 0.2471], ["O", 0.6057, 0.6642, 0.1747], ["Si", 0.9901, 0.2774, 0.3279], ["O", 0.174, 0.5124, 0.1055], ["Zr", 0.2583, 0.319, 0.788], ["Si", 0.2495, 0.4257, 0.0148], ["O", 0.8992, 0.2046, 0.3939], ["Zr", 0.9581, 0.8341, 0.0344], ["O", 0.0797, 0.3049, 0.423], ["O", 0.0163, 0.6104, 0.6566], ["O", 0.5831, 0.0855, 0.7661], ["N", 0.8357, 0.445, 0.0935], ["N", 0.6736, 0.3527, 0.955], ["O", 0.896, 0.4573, 0.5882], ["Zr", 0.6449, 0.6766, 0.396], ["Si", 0.4154, 0.4968, 0.394], ["Zr", 0.5817, 0.6927, 0.8312], ["O", 0.3944, 0.0441, 0.8717], ["Zr", 0.6076, 0.1557, 0.6188], ["O", 0.8064, 0.9539, 0.1435], ["Si", 0.0591, 0.1363, 0.7039], ["Si", 0.4203, 0.3265, 0.1787], ["Si", 0.7707, 0.1893, 0.4156], ["O", 0.9363, 0.8597, 0.8731], ["N", 0.1076, 0.1057, 0.5658], ["O", 0.0441, 0.8385, 0.6681], ["O", 0.1693, 0.4255, 0.6731], ["Si", 0.9992, 0.124, 0.1203], ["O", 0.0206, 0.1771, 0.9958], ["N", 0.5853, 0.3382, 0.6251], ["O", 0.0584, 0.1981, 0.223], ["Si", 0.8043, 0.8245, 0.2054], ["O", 0.6399, 0.5436, 0.5079], ["N", 0.1617, 0.1641, 0.7895], ["O", 0.0859, 0.7137, 0.0258], ["Zr", 0.5935, 0.9758, 0.3436], ["O", 0.0207, 0.981, 0.1002], ["Si", 0.787, 0.4482, 0.9667], ["N", 0.572, 0.7672, 0.9911], ["O", 0.5408, 0.481, 0.8123], ["Si", 0.2768, 0.4186, 0.5783], ["N", 0.411, 0.9879, 0.3277], ["O", 0.3468, 0.3554, 0.0739], ["O", 0.2004, 0.6859, 0.7213], ["Zr", 0.0391, 0.7552, 0.3701], ["Si", 0.1618, 0.9936, 0.4705], ["Si", 0.9066, 0.5988, 0.5769], ["Si", 0.1724, 0.6572, 0.1114], ["N", 0.2755, 0.2759, 0.5228], ["O", 0.7062, 0.8304, 0.301], ["O", 0.6444, 0.8053, 0.7306], ["Zr", 0.279, 0.6914, 0.8653], ["O", 0.3054, 0.51, 0.4821], ["Si", 0.615, 0.4052, 0.5002], ["Si", 0.109, 0.7116, 0.633], ["O", 0.5348, 0.833, 0.4313], ["N", 0.4044, 0.1888, 0.2308], ["O", 0.0724, 0.9228, 0.4057], ["O", 0.7089, 0.3227, 0.4266], ["O", 0.2914, 0.6837, 0.0498], ["O", 0.5224, 0.1065, 0.4829], ["O", 0.2724, 0.8657, 0.9136], ["O", 0.2149, 0.1036, 0.3902], ["Si", 0.618, 0.251, 0.0402], ["Si", 0.7502, 0.7912, 0.6426], ["O", 0.8786, 0.4433, 0.8591], ["O", 0.5632, 0.9945, 0.1791], ["O", 0.499, 0.3931, 0.4356], ["O", 0.811, 0.663, 0.6636], ["O", 0.7686, 0.5684, 0.3073], ["Zr", 0.981, 0.4295, 0.7219], ["O", 0.5247, 0.1813, 0.976], ["Si", 0.5873, 0.474, 0.944], ["O", 0.1451, 0.7026, 0.2425], ["Zr", 0.3812, 0.8163, 0.3969], ["O", 0.3731, 0.7622, 0.2412], ["O", 0.6985, 0.15, 0.0798], ["Zr", 0.4567, 0.6948, 0.1018], ["O", 0.1401, 0.7059, 0.498], ["O", 0.374, 0.9742, 0.0857], ["O", 0.9302, 0.657, 0.4588], ["O", 0.4857, 0.5273, 0.0257], ["Si", 0.1591, 0.2135, 0.4837], ["O", 0.8761, 0.1643, 0.163], ["N", 0.4297, 0.2633, 0.7886], ["Si", 0.6797, 0.6917, 0.0549], ["N", 0.1836, 0.3192, 0.948], ["Si", 0.8409, 0.4732, 0.2273], ["O", 0.383, 0.4377, 0.2725], ["O", 0.5503, 0.3287, 0.1463], ["O", 0.4675, 0.625, 0.3935], ["O", 0.8336, 0.8931, 0.6778], ["O", 0.9893, 0.262, 0.6976], ["Si", 0.4832, 0.1419, 0.8525], ["Si", 0.7671, 0.0933, 0.1771], ["Si", 0.9442, 0.9075, 0.7449], ["Si", 0.141, 0.1804, 0.9352], ["O", 0.7184, 0.7807, 0.5124], ["Si", 0.4856, 0.3805, 0.7264], ["O", 0.2826, 0.4949, 0.8969], ["N", 0.6928, 0.5725, 0.9469], ["O", 0.3726, 0.4348, 0.6727], ["O", 0.7489, 0.1292, 0.5382], ["O", 0.4271, 0.6933, 0.8074], ["O", 0.9738, 0.0448, 0.7525], ["Zr", 0.3832, 0.1585, 0.4025], ["Si", 0.313, 0.989, 0.9664], ["O", 0.2648, 0.9117, 0.5003], ["N", 0.7151, 0.1035, 0.3139], ["Si", 0.4342, 0.0373, 0.1907], ["N", 0.8032, 0.7398, 0.0808], ["O", 0.9338, 0.4029, 0.2927]]}, "run_times": ["r²SCAN and HSE06 on the channel in our DFT code, 2 runs (3 to 12 atoms): 24 to 45 s each on 16 vCPUs (AMD EPYC, Intel Xeon).", "melt, quench and vibrations of the glass with PET-MAD, 6 runs (113 atoms): 938 to 1,040 s each on 4 vCPUs (Intel Xeon).", "r²SCAN relaxation of the glass in our DFT code, 6 runs (113 atoms): 189 to 367 s each on 16 vCPUs (AMD EPYC).", "levels of the glass in our DFT code, once with HSE06 and twice with dielectric-dependent PBE0, 6 runs (113 atoms): 261 to 456 s each on 16 vCPUs (AMD EPYC, Intel Xeon).", "melt and quench of the film with PET-MAD, 16 runs (144 atoms): 1,112 to 2,999 s each on 4 vCPUs (AMD EPYC, Intel Xeon).", "relaxation of the sheet on the film with PET-MAD and D3, 16 runs (180 atoms): 383 to 967 s each on 4 vCPUs (AMD EPYC, Intel Xeon).", "r²SCAN+rVV10 relaxation of the stack in our DFT code, 16 runs (180 atoms): 77 to 222 s each on 16 vCPUs (AMD EPYC, Intel Xeon)."]}